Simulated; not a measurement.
{"formula": "AlAsO4", "space_group": "Cmmm", "property": "relaxed structure and formation energy", "method": {"name": "r²SCAN", "program": "dft", "known_error": "On oxides and halides in our tests, it missed measured formation enthalpies by 0.07 eV per atom and volumes by 1% on average. Its competing phases and elements may have used any of our builds. Put on one zero, their energies agreed within 0.13 meV per atom in nine of ten, but about one magnetic run in fifty ended in another state."}, "notes": ["A learned potential took the relaxation's first steps, and DFT finished it. No distortion of lower symmetry was looked for, except any that an order of spins or orbitals brings, so the crystal may be unstable against one.", "The hull is built from a list of measured and predicted phases of these elements, in the same method. Most of those were relaxed by a learned potential and then loosely by DFT, which in a few left the potential's cell as it was.", "A label such as O1 counts that element's sites, in the structure's order.", "The formation energy is relative to fcc Al, black As (not its usual form) and O₂ molecules.", "The gap in r²SCAN is typically 20 to 30% too narrow, by our tests."], "values": {"formation_energy_eV_per_atom": -2.164, "energy_above_hull_meV_per_atom": 11, "cohesive_energy_eV_per_atom": 5.14, "band_gap_eV": 2.32, "gap_is_direct": true, "least_direct_gap_eV": 2.32, "density_g_per_cm3": 5.13, "volume_Å3_per_atom": 8.95, "magnetic_order": "none", "dimensions_of_bonding": 3, "is_polar": false, "nearest_neighbours_Å": {"As–O": 1.8, "Al–O": 1.85}, "neighbours": {"Al": "6 O (4 at 1.85 and 2 at 1.96 Å) [AlO₆ octahedron, angles 81 to 99°]", "As": "6 O (2 at 1.80 and 4 at 1.86 Å) [AsO₆ octahedron, angles 81 to 99°]", "O1": "1 As at 1.80 Å and 2 Al at 1.85 Å", "O2": "2 As at 1.86 Å and 1 Al at 1.96 Å"}, "shortest_distances_of_other_pairs_Å": {"Al–Al": 2.83}, "lowest_mixture_of_other_formulas": [{"formula": "As2O5", "space_group": "P2_12_12_1", "share_of_atoms": 0.583, "formation_energy_eV_per_atom": -1.209, "structure_is_from": "the Materials Project"}, {"formula": "Al2O3", "space_group": "R-3c", "share_of_atoms": 0.417, "formation_energy_eV_per_atom": -3.308, "structure_is_from": "the Materials Project"}], "energy_above_that_mixture_meV_per_atom": -80}, "measured": ["Measured on AlAsO4 (P3121): density 3.25 g/cm³.", "Measured on AlAsO4 (alarsite, P3121): density 3.32 g/cm³.", "Measured on AlAsO4 (trigonal, P3121): density 3.36 g/cm³ (293 K, X-ray density).", "Measured on AlAsO4 (P3121): formation enthalpy -1431.1 kJ/mol (298.15 K).", "Measured on AlAsO4 (P3121): volume 13.66 Å³/atom (diffraction).", "Measured on AlAsO4 (P3121): volume 13.63 Å³/atom (293 K, diffraction).", "Measured on AlAsO4 (P3121): volume 13.61 Å³/atom (173 K, diffraction)."], "structure": {"cell": {"a": 5.993, "b": 6.339, "c": 2.827}, "sites": [["Al", "2a", 0, 0, 0], ["As", "2c", 0.5, 0, 0.5], ["O", "4h", 0.2003, 0, 0.5], ["O", "4i", 0, 0.3099, 0]], "relaxed_in": "r²SCAN", "before_relaxation": {"source": "a calculated one from the Alexandria database", "space_group": "Cmmm", "cell": {"a": 6.069, "b": 6.439, "c": 2.866}, "sites": [["Al", "2a", 0, 0, 0], ["As", "2c", 0.5, 0, 0.5], ["O", "4h", 0.1983, 0, 0.5], ["O", "4i", 0, 0.3097, 0]]}}, "notes_on_the_results": {"notes": ["Through its 6 O, Al shares edges with 2 Al, and corners with 8 As. Through its 6 O, As shares edges with 2 As, and corners with 8 Al.", "The crystal lies 11 meV per atom above another structure of this formula, a measured one (COD 9008401) in space group P3_221. That structure has a formation energy of −2.175 eV per atom and 13.8 Å³ per atom, and is listed with 18 atoms in its primitive cell. On its own mesh of k-points, that structure's gap is 5.0 eV in r²SCAN.", "The relaxed crystal is itself among the listed phases, one built by analogy with a form of AlSbO₄.", "No moments survive from a start with parallel spins.", "The band gap is direct, at Γ."]}, "run_times": {"relaxation_and_ground_state": ["The learned potential PET-MAD, first guess at the structure, which DFT may not use (6 atoms): 14 s on 4 vCPUs (AMD EPYC).", "r²SCAN single point, 2 runs (6 atoms): 6 s (168 k-points, spin-polarised) and 8 s (686 k-points) on 4 vCPUs (AMD EPYC).", "r²SCAN relaxation (6 atoms, 168 k-points, 5 steps): 7 s on 4 vCPUs (AMD EPYC).", "r²SCAN single point with band energies, 2 runs (6 atoms, 168 k-points): 4 s (bands at 4 k-points) and 8 s (bands at 185 k-points) on 4 vCPUs (AMD EPYC).", "Together these used 3.1 vCPU-minutes."]}}